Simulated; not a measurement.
{"formula": "Cu3AsSeS3", "space_group": "Cm", "property": "surface energy and work function", "of": {"face": "(0 0 1)", "terminations": ["half a plane of Cu, with 2 S at 1.23 Å beneath it as cut", "half a plane of Cu, with SeS at 1.39 Å beneath it as cut"]}, "method": {"name": "r²SCAN on a slab", "program": "dft", "known_error": "In our r²SCAN tests, work functions were 0.2 eV too low on average and up to 0.7 (37 faces of 16 crystals), and five elements' mean surface energies within 21% of measurement; compounds' are untested."}, "notes": ["The surface stress is rough: in our test on one face of a metal, it went from 0.8 to 1.9 N/m with the mesh and the thickness.", "The cut leaves half of one plane on each side, and a face that ends in a whole plane can have very different values.", "The cut breaks 10.5 Cu–S (2.26 Å) and 3.5 Cu–Se (2.41 Å) bonds per nm², for the two new faces together.", "The slab's two sides differ, so its energy and stress are their means, and any pair of numbers is in the order of the terminations.", "The slab is bare and stoichiometric. A learned potential (PET-OMat) chose its cut and starting positions, from which r²SCAN relaxed it, with its middle held. A reconstruction may have been missed, and no other thickness was tried.", "The remaining notes are on the crystal's structure and ground state.", "r²SCAN puts Cu's and Ag's filled d levels too high, so such a compound's gap is typically 0.6 to 1.1 eV too narrow, and can close."], "caution": "Some of these results are doubtful; see the notes after them.", "values": {"mean_surface_energy_J_per_m2": 0.47, "work_function_eV": [4.93, 4.73], "mean_tensile_surface_stress_averaged_over_directions_N_per_m": -0.1, "outer_atoms_move_out_from_slab_middle_A": [{"Cu": -1.0}, {"Cu": -1.1}]}, "structure": {"cell": {"a": 7.575, "b": 7.509, "c": 6.509, "beta": 125.25}, "sites": [["Cu", "2a", 0, 0, 0], ["Cu", "4b", 0.0046, 0.2646, 0.5262], ["As", "2a", 0.4894, 0, 0.0105], ["Se", "2a", 0.8767, 0, 0.2711], ["S", "2a", 0.3696, 0, 0.26], ["S", "4b", 0.3698, 0.2468, 0.7586]], "relaxed_in": "r²SCAN", "starting_structure": "a calculated one from the Open Quantum Materials Database", "slab": {"atoms": 24, "thickness_A": 15.9, "surface_cell": {"a": 5.33, "b": 5.33, "gamma": 90.5}}}, "ground_state": {"method": "r²SCAN", "program": "dft", "energy_above_hull_meV_per_atom": 33, "magnetic_order": "none"}, "notes_on_the_results": {"notes": ["Relaxing moves Cu atoms by up to 1.1 Å, so the values are of a face that has rearranged, and may no longer end as it was cut.", "The slab has a gap of 0.12 eV, at whose middle the Fermi level is taken.", "Another cut of this face gives 0.49 J/m², as the mean of its two sides.", "Another cut of this face gives 0.57 J/m², as the mean of its two sides."]}, "run_times": {"this_property": ["The learned potential PET-OMat, first guess at the structure, which DFT may not use (8 atoms): 9 s on 4 vCPUs (AMD EPYC).", "The learned potential PET-OMat, screening and relaxations of candidate slabs, 3 runs (at most 112 atoms): from 40 s (1 face) to 3.0 min (13 faces) on 16 vCPUs (Intel Xeon), summing to 4.5 min.", "r²SCAN relaxation in a fixed cell, 6 runs (cell with vacuum): from 48 s (24 atoms, 49 k-points, 5 steps) to 2.6 min (48 atoms, 25 k-points, 6 steps) on 16 vCPUs (AMD EPYC), summing to 11 min.", "r²SCAN single point, 11 runs: from 51 s (8 atoms, 1,540 k-points) to 3.5 min (24 atoms, 121 k-points, cell with vacuum) on 16 vCPUs (AMD EPYC), summing to 21 min.", "r²SCAN single point with band energies, 2 runs (cell with vacuum): 2.5 min (24 atoms, 121 k-points, bands at 38 k-points) and 4.7 min (48 atoms, 54 k-points, bands at 17 k-points) on 16 vCPUs (AMD EPYC).", "Together these used 12 vCPU-hours.", "These runs were for 6 cuts of its faces together."]}}